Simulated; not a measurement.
{"formula": "CeMoBO6", "space_group": "P2_1/c", "property": "band gap", "method": {"name": "HSE06, without phonons or spin–orbit coupling", "program": "dft", "known_error": "We have no test on such magnets, and in our tests on 44 magnetic insulators of 3d metals HSE06 missed the measured gap by 0.7 eV on average."}, "notes": ["HSE06's band edges were sought on its k-mesh, at points where the ground state's bands lie at or near their edges, and where its own levels pointed to a narrower gap. So a place that symmetry doesn't fix is usually taken from those bands, and is only rough.", "Coordinates of k are in the reciprocal axes of the conventional cell.", "The remaining notes are on the crystal's structure and ground state.", "r²SCAN+U can choose the wrong magnetic order, or give one to a crystal that really has none."], "caution": "The crystal's structure or ground state is in some doubt; see the notes after the results.", "values": {"band_gap_eV": 3.05, "gap_type": "direct", "valence_top_at": "near k = (0.33, 0, −0.22)", "conduction_bottom_at": "near k = (0.33, 0, −0.22)", "least_direct_gap_eV": 3.05, "sizes_of_the_largest_moments_within_atomic_spheres_μB": {"Ce": 0.95}}, "structure": {"cell": {"a": 10.28, "b": 4.15, "c": 11.983, "beta": 116.47}, "sites": [["Ce", "4e", 0.1969, 0.2123, 0.032], ["Mo", "4e", 0.3544, 0.6944, 0.8185], ["B", "4e", 0.0027, 0.6649, 0.8085], ["O", "4e", 0.0028, 0.7299, 0.4135], ["O", "4e", 0.0308, 0.1603, 0.2999], ["O", "4e", 0.2579, 0.7174, 0.1515], ["O", "4e", 0.2638, 0.7214, 0.4119], ["O", "4e", 0.3374, 0.226, 0.3008], ["O", "4e", 0.4584, 0.2299, 0.1066]], "relaxed_in": "r²SCAN+U (U = 1 eV on Ce and 2.7 eV on Mo)", "starting_structure": "a measured one from the Crystallography Open Database"}, "ground_state": {"method": "r²SCAN+U", "program": "dft", "energy_above_hull_meV_per_atom": 5, "band_gap_eV": 1.49, "magnetic_order": "ferromagnetic", "kind_of_order_is_decided_in_this_method": false}, "notes_on_the_results": {"notes": ["Both edges belong to the majority spin.", "The valence bands are as high at the zone-boundary point k = (0.5, 0, 0), to within 0.01 eV.", "The remaining notes are on the crystal's structure and ground state.", "One compound that might be among its lowest competing phases, CeMo₁₆O₄₄ (space group R-3, with 61 atoms in its primitive cell), went uncalculated, so the energy above the hull may be too low.", "The magnetic order is undecided, since the lowest states are too close to rank with confidence."]}, "run_times": {"this_property": ["HSE06 single point with band energies, with its SCF unconverged (36 atoms, 18 k-points, bands at 8 k-points, spin-polarised): 4.0 min on 16 vCPUs (AMD EPYC).", "HSE06 single point with band energies (36 atoms, 18 k-points, bands at 8 k-points, spin-polarised): 76 min on 16 vCPUs (AMD EPYC).", "Together these used 21 vCPU-hours."]}}